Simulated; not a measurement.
{"formula": "CaZnSi", "space_group": "P6_3/mmc", "property": "a calculation that gave no result", "of": {"calculation": "a search for hops in a learned potential", "settings": {"ion": "Ca", "by": "vacancy"}}, "method": {"name": "a search for hops in a learned potential, for the crystal as relaxed in r²SCAN", "program": "UPET 0.3.1, and the DFT code"}, "caution": "The crystal's structure or ground state is in some doubt; see the notes after the results.", "structure": {"cell": {"a": 4.195, "c": 8.285}, "sites": [["Ca", "2a", 0, 0, 0], ["Zn", "2c", "1/3", "2/3", 0.25], ["Si", "2d", "1/3", "2/3", 0.75]], "relaxed_in": "r²SCAN", "starting_structure": "a calculated one from the Materials Project"}, "ground_state": {"method": "r²SCAN", "program": "dft", "energy_above_hull_meV_per_atom": 0, "magnetic_order": "none"}, "notes_on_the_results": {"notes": ["No barrier is given for Ca by vacancies, since the lowest path that was found between Ca's own sites needs a hop of 4.19 Å, while Zn's lie 3.19 Å from them, so that a cycle of jumps through those, which isn't tried, may be lower. So DFT had no sound path to calculate. The search ran in the learned potential PET-MAD, in a supercell of 54 atoms that repeats every 11.0 Å, with the crystal's lattice held. The vacancy and its saddles were then relaxed again in a cell of 324 atoms (18.1 Å), whose energies are given. Energies are counted from the vacancy's lowest form. The lowest hops are one of 4.19 Å along a, with its saddle at 1.68 eV; one of 4.14 Å along c, at 3.38 eV. Of 3 candidate hops, 2 were followed to a saddle. As the potential relaxes them, without DFT, the hops that it followed to a saddle cross the crystal in the ab plane at 1.68 eV, which fails a check and may be far off. That figure doesn't count as a value. Every barrier, place, length and energy here, but the perfect crystal's, comes from structures that the learned potential relaxed and DFT didn't. Within one search, any second potential only recalculates the energies, with no atom moved, and its figures aren't given here.", "The remaining notes are on the crystal's structure and ground state.", "Learned potentials relaxed some other structures of this formula and put them higher, and DFT didn't calculate them, so one may still be lower."]}, "run_times": {"this_calculation": ["The learned potential PET-MAD, relaxations and nudged elastic bands for a vacancy's hops, then single points of the smaller cell in PET-OMat (53 atoms, at least 2 paths, minima and saddles relaxed again with 323 atoms): 69 s on 16 vCPUs (AMD EPYC)."]}}